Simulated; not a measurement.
{"formula": "Ra2PoO", "space_group": "P4/nmm", "property": "refractive index and optical absorption", "method": {"name": "r²SCAN with spin–orbit coupling, by independent particles, with the shift that would give HSE06's gap without the coupling, and without excitons, local fields or phonons", "program": "dft", "known_error": "In our tests it missed 15 measured gaps of compounds of Tl, Pb or Bi by 0.4 eV on average, mostly too low, and eight refractive indices were 4% too high."}, "notes": ["Each transition is smeared by 0.1 eV, which limits how well an onset is placed.", "The remaining notes are on the crystal's structure and ground state.", "Nearly all the compounds of Po and Ra from which the hull is built are copies of like elements' compounds, so a missing competing phase is likelier than usual.", "Without spin–orbit coupling, the gap in r²SCAN+rVV10 of a compound of Pb, Bi or Po can be far wider than the real one, as it is in PbTe and Bi₂Te₃.", "With spin–orbit coupling a gap in r²SCAN+rVV10 is usually too narrow, so it needn't be nearer the real one than the gap without."], "caution": "Some of these results are doubtful; see the notes after them.", "values": {"refractive_index_at_long_wavelengths": 2.36, "electronic_permittivity": 5.58, "refractive_index_at_589_nm": 2.71, "refractive_index_at_589_nm_by_polarisation": {"across c": 2.78, "along c": 2.56}, "birefringence_at_long_wavelengths": 0.09, "birefringence_at_589_nm": 0.216, "abbe_number": null, "onset_of_direct_absorption_at_1_per_μm_eV": 1.96, "onset_above_band_gap_eV": 0.09, "onset_of_direct_absorption_at_10_per_μm_eV": 2.84, "direct_absorption_at_589_nm_per_μm": 3.0, "efficiency_of_an_ideal_solar_cell_0.5_μm_thick_by_direct_absorption_percent": 22.8}, "structure": {"origin_choice": 2, "cell": {"a": 5.239, "c": 10.386}, "sites": [["Ra", "2a", 0.75, 0.25, 0], ["Ra", "2c", 0.25, 0.25, 0.3315], ["Po", "2c", 0.25, 0.25, 0.704], ["O", "2c", 0.25, 0.25, 0.0891]], "relaxed_in": "r²SCAN+rVV10", "starting_structure": "a guess, made by putting other elements into another crystal's structure, with its cell estimated from like compounds, by learned potentials and a fit to DFT's volumes"}, "ground_state": {"method": "r²SCAN+rVV10", "program": "dft", "energy_above_hull_meV_per_atom": 0, "magnetic_order": "none"}, "notes_on_the_results": {"notes": ["Every transition is moved up by 0.31 eV, which without the coupling would make the least direct gap 2.46 eV, as in HSE06. The coupling narrows r²SCAN's least direct gap by 0.58 eV, to 1.57 eV, which the shift makes 1.87 eV. It narrows r²SCAN's band gap by 0.59 eV, and the same change turns the 2.46 eV in HSE06 into 1.87 eV.", "The absorption at 589 nm is rough: near that height above the edge, a sum on this k-mesh without the coupling can give over three times the converged absorption. The absorption that is given below without the coupling is the converged one.", "Some polarisation reaches 1 per μm at 1.93 eV, and at 2.09 eV all of them do, a spread of 0.16 eV. By axis, it is first reached at 1.93 eV across c and 2.09 eV along c.", "Up to 9 eV, the mean ε₂, smoothed by 0.1 eV, has peaks of 5.9 at 4.8 eV and 5.9 at 6.4 eV.", "Light of 589 nm lies above the direct gap, so the index there is the real part of a complex one, which we haven't tested and which can change fast with the wavelength. The mean index rises by 0.1341 from 656 to 486 nm, for an Abbe number of 12.7, which doesn't count, since the crystal absorbs at or near those wavelengths.", "Sunlight (AM1.5G) offers 17.6 mA/cm² above the band gap of 1.87 eV, of which a film 500 nm thick on a mirror, with no reflection at its front, absorbs 15.8. With only the radiative loss of a perfect absorber with that gap, a film's efficiency would be 22.8%.", "Without the coupling, by the same functional and shift, absorption would reach 1 per μm at 2.59 eV, which is 0.13 eV above its band gap of 2.46 eV; the index at 589 nm would be 2.50; a film's efficiency would be 10.7%.", "HSE06's own gap with the coupling is 1.72 eV, where this spectrum takes 1.87."]}, "run_times": {"this_property": ["r²SCAN single point, 2 runs (8 atoms): 12 s (36 k-points) and 27 s (128 k-points) on 4 vCPUs (Intel Xeon).", "r²SCAN single point with band energies, 2 runs (8 atoms, 36 k-points): 15 s (bands at 3 k-points) and 32 s (bands at 43 k-points) on 4 vCPUs (Intel Xeon).", "HSE06 single point with band energies (8 atoms, 75 k-points, bands at 3 k-points): 34 s on 32 vCPUs (Intel Xeon).", "r²SCAN+SOC single point with band energies (8 atoms, 36 k-points, with a search for the band edges over many further k-points): 3.0 min on 16 vCPUs (Intel Xeon).", "r²SCAN+SOC single point with independent-particle optics (8 atoms, 64 k-points, 4,096-point k-mesh for the optics, 138 empty bands): 40 min on 32 vCPUs (Intel Xeon).", "r²SCAN single point with independent-particle optics (8 atoms, 64 k-points, 4,096-point k-mesh for the optics, 69 empty bands): 2.9 min on 16 vCPUs (Intel Xeon).", "r²SCAN single point with independent-particle optics (8 atoms, 64 k-points, 69 empty bands, k·p interpolation between the k-points): 7.8 min on 4 vCPUs (Intel Xeon).", "Together these used 24 vCPU-hours."]}}